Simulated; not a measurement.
{"material": "amorphous Al₀.₅La₀.₅O₀.₉₁N₀.₃₉ on GaN", "family": "amorphous insulators on GaN and silicon carbide", "design": {"channel": "GaN", "host": "Al", "guest": "La", "share": 0.5, "nitrogen": 0.3}, "what": "one periodic stack of amorphous Al₀.₅La₀.₅O₀.₉₁N₀.₃₉ and GaN(0001), with two interfaces", "formula": "Al25Ga120La25H18N142O51", "method": "Quenched from the melt with the learned potential PET-MAD, and partly relaxed in r²SCAN with the channel's inner planes held. The barriers use this stack's line-up, HSE06 edges for the channel, and dielectric-dependent PBE0 edges for the vibrating glass. The channel is two mirrored halves, whose backs are capped with hydrogen and face each other across a gap.", "check_against_measurements": {"summary": "Barriers for holes were compared with 18 photoemission values from three groups, mostly of simple oxides on GaN. A change of insulator within one group's values was 0.63 eV off, against 1.03 eV for predicting no change, but among the metal oxides alone it was hardly better than predicting no change. Barriers for electrons failed the same check (1.6 eV off, no better than no change), and oxynitrides, the interface's own dipole and the other properties are unchecked.", "properties": {"barrier for holes": {"bar": "missed, with an error in a change of 0.63 eV, where 0.5 was allowed and predicting no change gives 1.03", "least_change_taken_as_resolved": "0.65 eV"}}, "failed": {"barrier for electrons": "an error in a change of 1.63 eV, against a bar of 0.50 and 1.60 for predicting no change"}}, "known_limit": "Against 12 measured cases on GaN and SiC, ten of this method's conduction edges were within about 0.8 eV, as often high as low. MgO's was about 3 eV too low, and that of an oxide of Al and Ti 1.5 eV too high. So a change in the barrier for electrons between insulators was no better than predicting none.", "caveats": ["By our own rule, a cell is partly crystallised if its cations' strongest Bragg peak is over half a perfect crystal's. Glassy ones have 0.15 to 0.4 of it, and some lie between.", "The hybrid's gaps of these glasses can miss those of real films by about 2 eV either way. Silica's is 9.9 eV against a measured 8.9 (Afanas'ev and Stesmans, 2000), and MgO's barriers on GaN are 2.3 eV for holes and 0.1 for electrons, against a measured 1.2 and 2.8 (Supardan and colleagues, 2019)."], "against_photoemission": "This very pair wasn't compared. In the check's Al₂O₃ on GaN, the insulator's conduction edge over the channel's valence edge is 0.13 eV above the median of 3 series of measurements (whose values span 0.8 eV), and the barrier for holes is within 0.1 eV of the median of 2 series of measurements (whose values span 0.8 eV). In the check's Al₀.₆₄Ti₀.₃₆O₁.₆₈ on GaN, the insulator's conduction edge over the channel's valence edge is 1.55 eV above one group's measured value, and the barrier for holes is 0.66 eV above one group's measured value. In the check's La₂O₃ on GaN, the barrier for holes is 0.97 eV below one group's measured value. Nitrogen moves the valence edge, and this design may miss by another amount.", "quench_ps": 13.8, "partly_crystallised": false, "strongest_bragg_peak_of_the_cations": 0.187, "barriers_ev": {"electrons": 1.434, "holes": -0.357}, "r2scan_gap_at_one_k_point_ev": 1.273, "largest_force_left_ev_angstrom": 0.052, "structure_from_learned_potential": {"lattice_angstrom": [[9.567, 5.524, 0.0], [-9.567, 5.524, 0.0], [0.0, 0.0, 48.638]], "sites_fractional": [["Ga", 0.0088, 0.5044, 0.5751], ["Ga", 0.1695, 0.8374, 0.5759], ["Ga", 0.9994, 0.9969, 0.5797], ["Ga", 0.1754, 0.3327, 0.579], ["Ga", 0.3375, 0.662, 0.5752], ["Ga", 0.3509, 0.172, 0.5808], ["Ga", 0.5227, 0.5067, 0.5763], ["Ga", 0.6748, 0.8453, 0.5747], ["Ga", 0.5018, 0.0056, 0.5691], ["Ga", 0.6723, 0.3571, 0.5778], ["Ga", 0.8236, 0.6537, 0.5759], ["Ga", 0.84, 0.1795, 0.5763], ["N", 0.1754, 0.6721, 0.5633], ["N", 0.335, 0.0039, 0.5625], ["N", 0.1735, 0.1627, 0.567], ["N", 0.3445, 0.4968, 0.5644], ["N", 0.5033, 0.8375, 0.5633], ["N", 0.5022, 0.335, 0.5623], ["N", 0.6715, 0.6797, 0.562], ["N", 0.8404, 0.0103, 0.5635], ["N", 0.6686, 0.1786, 0.565], ["N", 0.8438, 0.5011, 0.5616], ["N", 0.9949, 0.828, 0.5649], ["N", 0.0121, 0.3385, 0.5631], ["Ga", 0.1673, 0.6673, 0.5232], ["Ga", 0.3315, 0.0012, 0.5225], ["Ga", 0.1679, 0.166, 0.5253], ["Ga", 0.3343, 0.4977, 0.5238], ["Ga", 0.5003, 0.8321, 0.5223], ["Ga", 0.4993, 0.3325, 0.5231], ["Ga", 0.6668, 0.6676, 0.5224], ["Ga", 0.8355, 0.0016, 0.5235], ["Ga", 0.6693, 0.1709, 0.5231], ["Ga", 0.8345, 0.4999, 0.5224], ["Ga", 0.9984, 0.8328, 0.5241], ["Ga", 0.0025, 0.3342, 0.5234], ["N", 0.0, 0.5, 0.5103], ["N", 0.1667, 0.8333, 0.5103], ["N", 0.0, 0.0, 0.5103], ["N", 0.1667, 0.3333, 0.5103], ["N", 0.3333, 0.6667, 0.5103], ["N", 0.3333, 0.1667, 0.5103], ["N", 0.5, 0.5, 0.5103], ["N", 0.6667, 0.8333, 0.5103], ["N", 0.5, 0.0, 0.5103], ["N", 0.6667, 0.3333, 0.5103], ["N", 0.8333, 0.6667, 0.5103], ["N", 0.8333, 0.1667, 0.5103], ["Ga", 0.0, 0.5, 0.4701], ["Ga", 0.1667, 0.8333, 0.4701], ["Ga", 0.0, 0.0, 0.4701], ["Ga", 0.1667, 0.3333, 0.4701], ["Ga", 0.3333, 0.6667, 0.4701], ["Ga", 0.3333, 0.1667, 0.4701], ["Ga", 0.5, 0.5, 0.4701], ["Ga", 0.6667, 0.8333, 0.4701], ["Ga", 0.5, 0.0, 0.4701], ["Ga", 0.6667, 0.3333, 0.4701], ["Ga", 0.8333, 0.6667, 0.4701], ["Ga", 0.8333, 0.1667, 0.4701], ["N", 0.1667, 0.6667, 0.4569], ["N", 0.3333, 1.0, 0.4569], ["N", 0.1667, 0.1667, 0.4569], ["N", 0.3333, 0.5, 0.4569], ["N", 0.5, 0.8333, 0.4569], ["N", 0.5, 0.3333, 0.4569], ["N", 0.6667, 0.6667, 0.4569], ["N", 0.8333, 1.0, 0.4569], ["N", 0.6667, 0.1667, 0.4569], ["N", 0.8333, 0.5, 0.4569], ["N", 0.0, 0.8333, 0.4569], ["N", 1.0, 0.3333, 0.4569], ["Ga", 0.1667, 0.6667, 0.4167], ["Ga", 0.3333, 1.0, 0.4167], ["Ga", 0.1667, 0.1667, 0.4167], ["Ga", 0.3333, 0.5, 0.4167], ["Ga", 0.5, 0.8333, 0.4167], ["Ga", 0.5, 0.3333, 0.4167], ["Ga", 0.6667, 0.6667, 0.4167], ["Ga", 0.8333, 1.0, 0.4167], ["Ga", 0.6667, 0.1667, 0.4167], ["Ga", 0.8333, 0.5, 0.4167], ["Ga", 0.0, 0.8333, 0.4167], ["Ga", 1.0, 0.3333, 0.4167], ["N", 0.0, 0.5, 0.4035], ["N", 0.1667, 0.8333, 0.4035], ["N", 0.0, 0.0, 0.4035], ["N", 0.1667, 0.3333, 0.4035], ["N", 0.3333, 0.6667, 0.4035], ["N", 0.3333, 0.1667, 0.4035], ["N", 0.5, 0.5, 0.4035], ["N", 0.6667, 0.8333, 0.4035], ["N", 0.5, 0.0, 0.4035], ["N", 0.6667, 0.3333, 0.4035], ["N", 0.8333, 0.6667, 0.4035], ["N", 0.8333, 0.1667, 0.4035], ["Ga", 0.0, 0.5, 0.3633], ["Ga", 0.1667, 0.8333, 0.3633], ["Ga", 0.0, 0.0, 0.3633], ["Ga", 0.1667, 0.3333, 0.3633], ["Ga", 0.3333, 0.6667, 0.3633], ["Ga", 0.3333, 0.1667, 0.3633], ["Ga", 0.5, 0.5, 0.3633], ["Ga", 0.6667, 0.8333, 0.3633], ["Ga", 0.5, 0.0, 0.3633], ["Ga", 0.6667, 0.3333, 0.3633], ["Ga", 0.8333, 0.6667, 0.3633], ["Ga", 0.8333, 0.1667, 0.3633], ["N", 0.1667, 0.6667, 0.3501], ["N", 0.3333, 1.0, 0.3501], ["N", 0.1667, 0.1667, 0.3501], ["N", 0.3333, 0.5, 0.3501], ["N", 0.5, 0.8333, 0.3501], ["N", 0.5, 0.3333, 0.3501], ["N", 0.6667, 0.6667, 0.3501], ["N", 0.8333, 1.0, 0.3501], ["N", 0.6667, 0.1667, 0.3501], ["N", 0.8333, 0.5, 0.3501], ["N", 0.0, 0.8333, 0.3501], ["N", 1.0, 0.3333, 0.3501], ["H", 0.3333, 1.0, 0.3291], ["H", 0.1667, 0.1667, 0.3291], ["H", 0.3333, 0.5, 0.3291], ["H", 0.5, 0.8333, 0.3291], ["H", 0.6667, 0.6667, 0.3291], ["H", 0.6667, 0.1667, 0.3291], ["H", 0.8333, 0.5, 0.3291], ["H", 0.0, 0.8333, 0.3291], ["H", 1.0, 0.3333, 0.3291], ["Ga", 0.017, 0.5108, 0.0002], ["Ga", 0.1627, 0.8352, 0.0018], ["Ga", 0.9979, 0.0025, 0.9955], ["Ga", 0.1662, 0.3302, 0.9983], ["Ga", 0.3049, 0.6446, 0.0013], ["Ga", 0.3349, 0.1626, 0.0006], ["Ga", 0.5027, 0.4964, 0.998], ["Ga", 0.6563, 0.8241, 0.0007], ["Ga", 0.4901, 0.9937, 0.9978], ["Ga", 0.6749, 0.3334, 0.0034], ["Ga", 0.8334, 0.6661, 0.001], ["Ga", 0.827, 0.162, 0.001], ["N", 0.1641, 0.6749, 0.0174], ["N", 0.3315, 0.9987, 0.014], ["N", 0.165, 0.1632, 0.0119], ["N", 0.3331, 0.4931, 0.0124], ["N", 0.4849, 0.8216, 0.0113], ["N", 0.5034, 0.3311, 0.0133], ["N", 0.6635, 0.6616, 0.0133], ["N", 0.8286, 0.9959, 0.0121], ["N", 0.6611, 0.1587, 0.0134], ["N", 0.8428, 0.5024, 0.0137], ["N", 0.9951, 0.838, 0.0124], ["N", 0.9973, 0.3282, 0.0117], ["Ga", 0.1666, 0.668, 0.0556], ["Ga", 0.3336, 0.9999, 0.0537], ["Ga", 0.1657, 0.1655, 0.0525], ["Ga", 0.3338, 0.4989, 0.0531], ["Ga", 0.4973, 0.8321, 0.0525], ["Ga", 0.4998, 0.3332, 0.0535], ["Ga", 0.6658, 0.6656, 0.0534], ["Ga", 0.8338, 0.9993, 0.0528], ["Ga", 0.6655, 0.1646, 0.0537], ["Ga", 0.8358, 0.5013, 0.0538], ["Ga", 0.9996, 0.8349, 0.0529], ["Ga", 0.0, 0.3328, 0.053], ["N", 0.0, 0.5, 0.0666], ["N", 0.1667, 0.8333, 0.0666], ["N", 0.0, 0.0, 0.0666], ["N", 0.1667, 0.3333, 0.0666], ["N", 0.3333, 0.6667, 0.0666], ["N", 0.3333, 0.1667, 0.0666], ["N", 0.5, 0.5, 0.0666], ["N", 0.6667, 0.8333, 0.0666], ["N", 0.5, 0.0, 0.0666], ["N", 0.6667, 0.3333, 0.0666], ["N", 0.8333, 0.6667, 0.0666], ["N", 0.8333, 0.1667, 0.0666], ["Ga", 0.0, 0.5, 0.1068], ["Ga", 0.1667, 0.8333, 0.1068], ["Ga", 0.0, 0.0, 0.1068], ["Ga", 0.1667, 0.3333, 0.1068], ["Ga", 0.3333, 0.6667, 0.1068], ["Ga", 0.3333, 0.1667, 0.1068], ["Ga", 0.5, 0.5, 0.1068], ["Ga", 0.6667, 0.8333, 0.1068], ["Ga", 0.5, 0.0, 0.1068], ["Ga", 0.6667, 0.3333, 0.1068], ["Ga", 0.8333, 0.6667, 0.1068], ["Ga", 0.8333, 0.1667, 0.1068], ["N", 0.1667, 0.6667, 0.12], ["N", 0.3333, 1.0, 0.12], ["N", 0.1667, 0.1667, 0.12], ["N", 0.3333, 0.5, 0.12], ["N", 0.5, 0.8333, 0.12], ["N", 0.5, 0.3333, 0.12], ["N", 0.6667, 0.6667, 0.12], ["N", 0.8333, 1.0, 0.12], ["N", 0.6667, 0.1667, 0.12], ["N", 0.8333, 0.5, 0.12], ["N", 0.0, 0.8333, 0.12], ["N", 1.0, 0.3333, 0.12], ["Ga", 0.1667, 0.6667, 0.1602], ["Ga", 0.3333, 1.0, 0.1602], ["Ga", 0.1667, 0.1667, 0.1602], ["Ga", 0.3333, 0.5, 0.1602], ["Ga", 0.5, 0.8333, 0.1602], ["Ga", 0.5, 0.3333, 0.1602], ["Ga", 0.6667, 0.6667, 0.1602], ["Ga", 0.8333, 1.0, 0.1602], ["Ga", 0.6667, 0.1667, 0.1602], ["Ga", 0.8333, 0.5, 0.1602], ["Ga", 0.0, 0.8333, 0.1602], ["Ga", 1.0, 0.3333, 0.1602], ["N", 0.0, 0.5, 0.1734], ["N", 0.1667, 0.8333, 0.1734], ["N", 0.0, 0.0, 0.1734], ["N", 0.1667, 0.3333, 0.1734], ["N", 0.3333, 0.6667, 0.1734], ["N", 0.3333, 0.1667, 0.1734], ["N", 0.5, 0.5, 0.1734], ["N", 0.6667, 0.8333, 0.1734], ["N", 0.5, 0.0, 0.1734], ["N", 0.6667, 0.3333, 0.1734], ["N", 0.8333, 0.6667, 0.1734], ["N", 0.8333, 0.1667, 0.1734], ["Ga", 0.0, 0.5, 0.2136], ["Ga", 0.1667, 0.8333, 0.2136], ["Ga", 0.0, 0.0, 0.2136], ["Ga", 0.1667, 0.3333, 0.2136], ["Ga", 0.3333, 0.6667, 0.2136], ["Ga", 0.3333, 0.1667, 0.2136], ["Ga", 0.5, 0.5, 0.2136], ["Ga", 0.6667, 0.8333, 0.2136], ["Ga", 0.5, 0.0, 0.2136], ["Ga", 0.6667, 0.3333, 0.2136], ["Ga", 0.8333, 0.6667, 0.2136], ["Ga", 0.8333, 0.1667, 0.2136], ["N", 0.1667, 0.6667, 0.2268], ["N", 0.3333, 1.0, 0.2268], ["N", 0.1667, 0.1667, 0.2268], ["N", 0.3333, 0.5, 0.2268], ["N", 0.5, 0.8333, 0.2268], ["N", 0.5, 0.3333, 0.2268], ["N", 0.6667, 0.6667, 0.2268], ["N", 0.8333, 1.0, 0.2268], ["N", 0.6667, 0.1667, 0.2268], ["N", 0.8333, 0.5, 0.2268], ["N", 0.0, 0.8333, 0.2268], ["N", 1.0, 0.3333, 0.2268], ["H", 0.3333, 1.0, 0.2477], ["H", 0.1667, 0.1667, 0.2477], ["H", 0.3333, 0.5, 0.2477], ["H", 0.5, 0.8333, 0.2477], ["H", 0.6667, 0.6667, 0.2477], ["H", 0.6667, 0.1667, 0.2477], ["H", 0.8333, 0.5, 0.2477], ["H", 0.0, 0.8333, 0.2477], ["H", 1.0, 0.3333, 0.2477], ["La", 0.5627, 0.3802, 0.6449], ["N", 0.752, 0.7917, 0.6897], ["O", 0.7126, 0.5194, 0.9158], ["O", 0.7631, 0.3786, 0.7651], ["La", 0.2733, 0.4172, 0.6641], ["O", 0.5173, 0.9278, 0.8123], ["O", 0.3736, 0.6094, 0.9246], ["O", 0.7974, 0.148, 0.9589], ["O", 0.3844, 0.4087, 0.7943], ["O", 0.3018, 0.4311, 0.7444], ["La", 0.1664, 0.3911, 0.7917], ["Al", 0.5059, 0.7486, 0.6306], ["N", 0.7175, 0.5537, 0.8146], ["N", 0.6403, 0.583, 0.7612], ["Al", 0.4019, 0.0881, 0.9362], ["N", 0.5704, 0.2143, 0.9193], ["Al", 0.5774, 0.6459, 0.6851], ["O", 0.5446, 0.6274, 0.6476], ["Al", 0.84, 0.0331, 0.6264], ["N", 0.4869, 0.0114, 0.9591], ["O", 0.018, 0.5027, 0.6131], ["O", 0.0513, 0.9232, 0.7382], ["O", 0.084, 0.5332, 0.8539], ["Al", 0.206, 0.0901, 0.8075], ["O", 0.2096, 0.8002, 0.744], ["Al", 0.6841, 0.4756, 0.9508], ["O", 0.3454, 0.1802, 0.83], ["O", 0.1236, 0.1451, 0.7815], ["N", 0.6723, 0.2779, 0.6752], ["O", 0.7226, 0.3461, 0.9647], ["Al", 0.9546, 0.0535, 0.802], ["O", 0.8799, 0.6027, 0.8611], ["Al", 0.988, 0.5615, 0.8801], ["O", 0.4269, 0.6522, 0.6949], ["La", 0.5881, 0.8584, 0.8557], ["Al", 0.7531, 0.4602, 0.8416], ["O", 0.5518, 0.8058, 0.7593], ["O", 0.1557, 0.3328, 0.6175], ["N", 0.914, 0.1946, 0.8045], ["Al", 0.4896, 0.7794, 0.793], ["N", 0.2372, 0.2144, 0.6794], ["N", 0.6891, 0.5214, 0.6047], ["N", 0.3638, 0.7953, 0.8688], ["Al", 0.7966, 0.9859, 0.949], ["O", 0.1842, 0.9308, 0.7943], ["O", 0.8008, 0.0513, 0.6607], ["La", 0.2507, 0.7933, 0.8251], ["O", 0.8225, 0.6408, 0.9631], ["O", 0.0615, 0.0504, 0.8305], ["N", 0.9635, 0.9736, 0.6189], ["Al", 0.4305, 0.8124, 0.6846], ["O", 0.5496, 0.6956, 0.8162], ["Al", 0.0974, 0.1754, 0.9344], ["O", 0.1597, 0.836, 0.9639], ["N", 0.9462, 0.655, 0.7662], ["La", 0.9244, 0.8216, 0.8478], ["O", 0.22, 0.3773, 0.8449], ["La", 0.632, 0.3752, 0.7184], ["La", 0.6065, 0.09, 0.6454], ["Al", 0.9403, 0.4993, 0.7516], ["O", 0.782, 0.3245, 0.8304], ["O", 0.9863, 0.948, 0.892], ["La", 0.785, 0.8424, 0.746], ["O", 0.3412, 0.1668, 0.9618], ["La", 0.9896, 0.3964, 0.9362], ["La", 0.5967, 0.669, 0.9226], ["Al", 0.2324, 0.827, 0.8863], ["O", 0.3514, 0.6449, 0.6122], ["O", 0.5506, 0.4767, 0.6887], ["N", 0.4138, 0.1865, 0.6183], ["N", 0.8406, 0.1899, 0.6148], ["Al", 0.7493, 0.9579, 0.692], ["O", 0.047, 0.3921, 0.662], ["Al", 0.3527, 0.323, 0.9482], ["La", 0.7067, 0.1741, 0.7958], ["La", 0.2797, 0.553, 0.8808], ["O", 0.5247, 0.6357, 0.8741], ["O", 0.741, 0.9329, 0.9145], ["O", 0.1856, 0.8626, 0.6129], ["La", 0.9575, 0.2807, 0.8528], ["La", 0.0508, 0.7485, 0.7078], ["Al", 0.0035, 0.3467, 0.6263], ["O", 0.8968, 0.4903, 0.7154], ["Al", 0.0965, 0.8336, 0.7649], ["O", 0.2794, 0.9632, 0.9121], ["O", 0.0698, 0.4559, 0.7527], ["Al", 0.7671, 0.5371, 0.7788], ["N", 0.0032, 0.2201, 0.9082], ["O", 0.6737, 0.867, 0.6143], ["O", 0.6611, 0.83, 0.963], ["Al", 0.6833, 0.686, 0.7986], ["N", 0.4444, 0.8515, 0.6482], ["La", 0.8826, 0.2835, 0.6959], ["O", 0.0375, 0.8017, 0.6614], ["O", 0.306, 0.6603, 0.7908], ["Al", 0.4513, 0.4381, 0.7611], ["Al", 0.6773, 0.3636, 0.8974], ["O", 0.2488, 0.7458, 0.6909], ["O", 0.8579, 0.3924, 0.8935], ["Al", 0.8909, 0.0392, 0.8946], ["La", 0.0017, 0.81, 0.9333], ["O", 0.611, 0.3759, 0.8649], ["La", 0.3092, 0.7616, 0.9434], ["N", 0.5173, 0.472, 0.959], ["N", 0.1505, 0.5532, 0.9692], ["N", 0.1526, 0.8759, 0.8581], ["La", 0.4597, 0.4344, 0.8379], ["N", 0.1109, 0.6634, 0.9076], ["O", 0.8243, 0.0337, 0.8615], ["N", 0.9774, 0.0136, 0.9553], ["O", 0.1897, 0.3133, 0.9598], ["N", 0.8297, 0.8676, 0.7944], ["La", 0.2304, 0.1068, 0.8735], ["La", 0.1869, 0.7034, 0.6403], ["La", 0.3082, 0.6577, 0.7405], ["La", 0.8285, 0.7553, 0.6433], ["O", 0.8675, 0.0751, 0.7169], ["O", 0.5864, 0.9515, 0.6973], ["La", 0.196, 0.177, 0.7298], ["Al", 0.6481, 0.1702, 0.9487], ["O", 0.2675, 0.2348, 0.9171], ["La", 0.1873, 0.0498, 0.6421], ["O", 0.4307, 0.282, 0.7437]]}, "structure_after_r2scan": {"lattice_angstrom": [[9.567, 5.524, 0.0], [-9.567, 5.524, 0.0], [0.0, 0.0, 48.638]], "sites_fractional": [["Ga", 0.0072, 0.504, 0.5753], ["Ga", 0.1688, 0.8375, 0.5764], ["Ga", 0.9974, 0.9958, 0.5799], ["Ga", 0.1725, 0.3318, 0.5789], ["Ga", 0.3356, 0.6606, 0.5756], ["Ga", 0.3479, 0.1742, 0.5811], ["Ga", 0.5213, 0.5053, 0.5771], ["Ga", 0.6727, 0.8447, 0.575], ["Ga", 0.5003, 0.0054, 0.5698], ["Ga", 0.6713, 0.357, 0.5778], ["Ga", 0.822, 0.6532, 0.5763], ["Ga", 0.8383, 0.1792, 0.5768], ["N", 0.1743, 0.6718, 0.5635], ["N", 0.3342, 0.005, 0.563], ["N", 0.1706, 0.1626, 0.5665], ["N", 0.3427, 0.4957, 0.5645], ["N", 0.5012, 0.8367, 0.5634], ["N", 0.5016, 0.3351, 0.5622], ["N", 0.6699, 0.6791, 0.5623], ["N", 0.8382, 0.0097, 0.5635], ["N", 0.6675, 0.178, 0.5649], ["N", 0.8428, 0.5014, 0.5616], ["N", 0.9942, 0.8274, 0.5649], ["N", 0.01, 0.3381, 0.5631], ["Ga", 0.1672, 0.6674, 0.5235], ["Ga", 0.3315, 0.0014, 0.5229], ["Ga", 0.1675, 0.1661, 0.5254], ["Ga", 0.3343, 0.4974, 0.5241], ["Ga", 0.5, 0.8322, 0.5226], ["Ga", 0.4992, 0.3327, 0.5232], ["Ga", 0.6666, 0.6676, 0.5227], ["Ga", 0.8354, 0.0018, 0.5237], ["Ga", 0.669, 0.1707, 0.5234], ["Ga", 0.8345, 0.5, 0.5225], ["Ga", 0.9982, 0.8325, 0.5244], ["Ga", 0.0022, 0.3342, 0.5235], ["N", 0.0, 0.5, 0.5103], ["N", 0.1667, 0.8333, 0.5103], ["N", 0.0, 0.0, 0.5103], ["N", 0.1667, 0.3333, 0.5103], ["N", 0.3333, 0.6667, 0.5103], ["N", 0.3333, 0.1667, 0.5103], ["N", 0.5, 0.5, 0.5103], ["N", 0.6667, 0.8333, 0.5103], ["N", 0.5, 0.0, 0.5103], ["N", 0.6667, 0.3333, 0.5103], ["N", 0.8333, 0.6667, 0.5103], ["N", 0.8333, 0.1667, 0.5103], ["Ga", 0.0, 0.5, 0.4701], ["Ga", 0.1667, 0.8333, 0.4701], ["Ga", 0.0, 0.0, 0.4701], ["Ga", 0.1667, 0.3333, 0.4701], ["Ga", 0.3333, 0.6667, 0.4701], ["Ga", 0.3333, 0.1667, 0.4701], ["Ga", 0.5, 0.5, 0.4701], ["Ga", 0.6667, 0.8333, 0.4701], ["Ga", 0.5, 0.0, 0.4701], ["Ga", 0.6667, 0.3333, 0.4701], ["Ga", 0.8333, 0.6667, 0.4701], ["Ga", 0.8333, 0.1667, 0.4701], ["N", 0.1667, 0.6667, 0.4569], ["N", 0.3333, 1.0, 0.4569], ["N", 0.1667, 0.1667, 0.4569], ["N", 0.3333, 0.5, 0.4569], ["N", 0.5, 0.8333, 0.4569], ["N", 0.5, 0.3333, 0.4569], ["N", 0.6667, 0.6667, 0.4569], ["N", 0.8333, 1.0, 0.4569], ["N", 0.6667, 0.1667, 0.4569], ["N", 0.8333, 0.5, 0.4569], ["N", 0.0, 0.8333, 0.4569], ["N", 1.0, 0.3333, 0.4569], ["Ga", 0.1667, 0.6667, 0.4167], ["Ga", 0.3333, 1.0, 0.4167], ["Ga", 0.1667, 0.1667, 0.4167], ["Ga", 0.3333, 0.5, 0.4167], ["Ga", 0.5, 0.8333, 0.4167], ["Ga", 0.5, 0.3333, 0.4167], ["Ga", 0.6667, 0.6667, 0.4167], ["Ga", 0.8333, 1.0, 0.4167], ["Ga", 0.6667, 0.1667, 0.4167], ["Ga", 0.8333, 0.5, 0.4167], ["Ga", 0.0, 0.8333, 0.4167], ["Ga", 1.0, 0.3333, 0.4167], ["N", 0.0, 0.5, 0.4035], ["N", 0.1667, 0.8333, 0.4035], ["N", 0.0, 0.0, 0.4035], ["N", 0.1667, 0.3333, 0.4035], ["N", 0.3333, 0.6667, 0.4035], ["N", 0.3333, 0.1667, 0.4035], ["N", 0.5, 0.5, 0.4035], ["N", 0.6667, 0.8333, 0.4035], ["N", 0.5, 0.0, 0.4035], ["N", 0.6667, 0.3333, 0.4035], ["N", 0.8333, 0.6667, 0.4035], ["N", 0.8333, 0.1667, 0.4035], ["Ga", 0.0, 0.5, 0.3633], ["Ga", 0.1667, 0.8333, 0.3633], ["Ga", 0.0, 0.0, 0.3633], ["Ga", 0.1667, 0.3333, 0.3633], ["Ga", 0.3333, 0.6667, 0.3633], ["Ga", 0.3333, 0.1667, 0.3633], ["Ga", 0.5, 0.5, 0.3633], ["Ga", 0.6667, 0.8333, 0.3633], ["Ga", 0.5, 0.0, 0.3633], ["Ga", 0.6667, 0.3333, 0.3633], ["Ga", 0.8333, 0.6667, 0.3633], ["Ga", 0.8333, 0.1667, 0.3633], ["N", 0.1667, 0.6667, 0.3501], ["N", 0.3333, 1.0, 0.3501], ["N", 0.1667, 0.1667, 0.3501], ["N", 0.3333, 0.5, 0.3501], ["N", 0.5, 0.8333, 0.3501], ["N", 0.5, 0.3333, 0.3501], ["N", 0.6667, 0.6667, 0.3501], ["N", 0.8333, 1.0, 0.3501], ["N", 0.6667, 0.1667, 0.3501], ["N", 0.8333, 0.5, 0.3501], ["N", 0.0, 0.8333, 0.3501], ["N", 1.0, 0.3333, 0.3501], ["H", 0.3333, 1.0, 0.3291], ["H", 0.1667, 0.1667, 0.3291], ["H", 0.3333, 0.5, 0.3291], ["H", 0.5, 0.8333, 0.3291], ["H", 0.6667, 0.6667, 0.3291], ["H", 0.6667, 0.1667, 0.3291], ["H", 0.8333, 0.5, 0.3291], ["H", 0.0, 0.8333, 0.3291], ["H", 1.0, 0.3333, 0.3291], ["Ga", 0.0151, 0.5103, 0.0001], ["Ga", 0.1609, 0.8345, 0.0019], ["Ga", 0.9966, 0.0021, 0.9958], ["Ga", 0.165, 0.3297, 0.9985], ["Ga", 0.3034, 0.6437, 0.0011], ["Ga", 0.3341, 0.1621, 0.0008], ["Ga", 0.5011, 0.4959, 0.9982], ["Ga", 0.6553, 0.8237, 0.0009], ["Ga", 0.4889, 0.9934, 0.9979], ["Ga", 0.6734, 0.3329, 0.0034], ["Ga", 0.8323, 0.666, 0.0011], ["Ga", 0.8254, 0.1613, 0.0009], ["N", 0.1628, 0.6745, 0.0174], ["N", 0.33, 0.998, 0.0142], ["N", 0.1646, 0.163, 0.0122], ["N", 0.3317, 0.4926, 0.0126], ["N", 0.4839, 0.8212, 0.0114], ["N", 0.5025, 0.3307, 0.0135], ["N", 0.6626, 0.6613, 0.0135], ["N", 0.8274, 0.9957, 0.0124], ["N", 0.6604, 0.1589, 0.0136], ["N", 0.8413, 0.5021, 0.0138], ["N", 0.9938, 0.8373, 0.0127], ["N", 0.9961, 0.3277, 0.0119], ["Ga", 0.1665, 0.668, 0.0555], ["Ga", 0.3333, 0.9998, 0.0536], ["Ga", 0.1657, 0.1655, 0.0525], ["Ga", 0.3337, 0.4988, 0.053], ["Ga", 0.4968, 0.8318, 0.0523], ["Ga", 0.4997, 0.3332, 0.0534], ["Ga", 0.6657, 0.6655, 0.0533], ["Ga", 0.8337, 0.9994, 0.0527], ["Ga", 0.6654, 0.1647, 0.0536], ["Ga", 0.8358, 0.5014, 0.0536], ["Ga", 0.9993, 0.8348, 0.0529], ["Ga", 0.9998, 0.3326, 0.0528], ["N", 0.0, 0.5, 0.0666], ["N", 0.1667, 0.8333, 0.0666], ["N", 0.0, 0.0, 0.0666], ["N", 0.1667, 0.3333, 0.0666], ["N", 0.3333, 0.6667, 0.0666], ["N", 0.3333, 0.1667, 0.0666], ["N", 0.5, 0.5, 0.0666], ["N", 0.6667, 0.8333, 0.0666], ["N", 0.5, 0.0, 0.0666], ["N", 0.6667, 0.3333, 0.0666], ["N", 0.8333, 0.6667, 0.0666], ["N", 0.8333, 0.1667, 0.0666], ["Ga", 0.0, 0.5, 0.1068], ["Ga", 0.1667, 0.8333, 0.1068], ["Ga", 0.0, 0.0, 0.1068], ["Ga", 0.1667, 0.3333, 0.1068], ["Ga", 0.3333, 0.6667, 0.1068], ["Ga", 0.3333, 0.1667, 0.1068], ["Ga", 0.5, 0.5, 0.1068], ["Ga", 0.6667, 0.8333, 0.1068], ["Ga", 0.5, 0.0, 0.1068], ["Ga", 0.6667, 0.3333, 0.1068], ["Ga", 0.8333, 0.6667, 0.1068], ["Ga", 0.8333, 0.1667, 0.1068], ["N", 0.1667, 0.6667, 0.12], ["N", 0.3333, 1.0, 0.12], ["N", 0.1667, 0.1667, 0.12], ["N", 0.3333, 0.5, 0.12], ["N", 0.5, 0.8333, 0.12], ["N", 0.5, 0.3333, 0.12], ["N", 0.6667, 0.6667, 0.12], ["N", 0.8333, 1.0, 0.12], ["N", 0.6667, 0.1667, 0.12], ["N", 0.8333, 0.5, 0.12], ["N", 0.0, 0.8333, 0.12], ["N", 1.0, 0.3333, 0.12], ["Ga", 0.1667, 0.6667, 0.1602], ["Ga", 0.3333, 1.0, 0.1602], ["Ga", 0.1667, 0.1667, 0.1602], ["Ga", 0.3333, 0.5, 0.1602], ["Ga", 0.5, 0.8333, 0.1602], ["Ga", 0.5, 0.3333, 0.1602], ["Ga", 0.6667, 0.6667, 0.1602], ["Ga", 0.8333, 1.0, 0.1602], ["Ga", 0.6667, 0.1667, 0.1602], ["Ga", 0.8333, 0.5, 0.1602], ["Ga", 0.0, 0.8333, 0.1602], ["Ga", 1.0, 0.3333, 0.1602], ["N", 0.0, 0.5, 0.1734], ["N", 0.1667, 0.8333, 0.1734], ["N", 0.0, 0.0, 0.1734], ["N", 0.1667, 0.3333, 0.1734], ["N", 0.3333, 0.6667, 0.1734], ["N", 0.3333, 0.1667, 0.1734], ["N", 0.5, 0.5, 0.1734], ["N", 0.6667, 0.8333, 0.1734], ["N", 0.5, 0.0, 0.1734], ["N", 0.6667, 0.3333, 0.1734], ["N", 0.8333, 0.6667, 0.1734], ["N", 0.8333, 0.1667, 0.1734], ["Ga", 0.0, 0.5, 0.2136], ["Ga", 0.1667, 0.8333, 0.2136], ["Ga", 0.0, 0.0, 0.2136], ["Ga", 0.1667, 0.3333, 0.2136], ["Ga", 0.3333, 0.6667, 0.2136], ["Ga", 0.3333, 0.1667, 0.2136], ["Ga", 0.5, 0.5, 0.2136], ["Ga", 0.6667, 0.8333, 0.2136], ["Ga", 0.5, 0.0, 0.2136], ["Ga", 0.6667, 0.3333, 0.2136], ["Ga", 0.8333, 0.6667, 0.2136], ["Ga", 0.8333, 0.1667, 0.2136], ["N", 0.1667, 0.6667, 0.2268], ["N", 0.3333, 1.0, 0.2268], ["N", 0.1667, 0.1667, 0.2268], ["N", 0.3333, 0.5, 0.2268], ["N", 0.5, 0.8333, 0.2268], ["N", 0.5, 0.3333, 0.2268], ["N", 0.6667, 0.6667, 0.2268], ["N", 0.8333, 1.0, 0.2268], ["N", 0.6667, 0.1667, 0.2268], ["N", 0.8333, 0.5, 0.2268], ["N", 0.0, 0.8333, 0.2268], ["N", 1.0, 0.3333, 0.2268], ["H", 0.3333, 1.0, 0.2477], ["H", 0.1667, 0.1667, 0.2477], ["H", 0.3333, 0.5, 0.2477], ["H", 0.5, 0.8333, 0.2477], ["H", 0.6667, 0.6667, 0.2477], ["H", 0.6667, 0.1667, 0.2477], ["H", 0.8333, 0.5, 0.2477], ["H", 0.0, 0.8333, 0.2477], ["H", 1.0, 0.3333, 0.2477], ["La", 0.5688, 0.3798, 0.6456], ["N", 0.7497, 0.7919, 0.6913], ["O", 0.7088, 0.519, 0.9161], ["O", 0.7599, 0.3812, 0.7657], ["La", 0.274, 0.4137, 0.6635], ["O", 0.5103, 0.9274, 0.8121], ["O", 0.3671, 0.6065, 0.925], ["O", 0.7942, 0.1453, 0.9598], ["O", 0.3796, 0.4075, 0.7946], ["O", 0.3011, 0.4349, 0.7451], ["La", 0.1628, 0.3931, 0.7914], ["Al", 0.5027, 0.7484, 0.6306], ["N", 0.7123, 0.5573, 0.8158], ["N", 0.64, 0.5852, 0.7624], ["Al", 0.4007, 0.0888, 0.9362], ["N", 0.5697, 0.2124, 0.9193], ["Al", 0.5747, 0.6464, 0.6856], ["O", 0.5471, 0.6326, 0.648], ["Al", 0.8386, 0.0326, 0.6261], ["N", 0.4851, 0.0122, 0.9594], ["O", 0.0142, 0.5008, 0.6131], ["O", 0.0447, 0.9225, 0.7398], ["O", 0.0777, 0.537, 0.854], ["Al", 0.2018, 0.0933, 0.8079], ["O", 0.2048, 0.8016, 0.7445], ["Al", 0.6825, 0.4761, 0.951], ["O", 0.3396, 0.1821, 0.8307], ["O", 0.1179, 0.1458, 0.7819], ["N", 0.6771, 0.2804, 0.677], ["O", 0.7199, 0.3456, 0.965], ["Al", 0.9489, 0.0551, 0.8025], ["O", 0.871, 0.6039, 0.863], ["Al", 0.9824, 0.563, 0.8804], ["O", 0.4242, 0.6524, 0.6951], ["La", 0.5834, 0.8616, 0.8555], ["Al", 0.7476, 0.4628, 0.8425], ["O", 0.5432, 0.8026, 0.7593], ["O", 0.1494, 0.3289, 0.6171], ["N", 0.9101, 0.1972, 0.8049], ["Al", 0.4818, 0.7788, 0.7929], ["N", 0.2279, 0.2124, 0.6801], ["N", 0.6874, 0.5201, 0.6048], ["N", 0.3597, 0.7979, 0.869], ["Al", 0.7949, 0.9843, 0.9492], ["O", 0.1823, 0.935, 0.7949], ["O", 0.8047, 0.0466, 0.6609], ["La", 0.2423, 0.7919, 0.8252], ["O", 0.8205, 0.6412, 0.9633], ["O", 0.0566, 0.0531, 0.8308], ["N", 0.9605, 0.9712, 0.6186], ["Al", 0.4254, 0.8094, 0.6843], ["O", 0.5416, 0.6954, 0.8161], ["Al", 0.0949, 0.1729, 0.9347], ["O", 0.1539, 0.8336, 0.9643], ["N", 0.9487, 0.6542, 0.7698], ["La", 0.9167, 0.8203, 0.8472], ["O", 0.2143, 0.3787, 0.8456], ["La", 0.6317, 0.3795, 0.7197], ["La", 0.6092, 0.0861, 0.6488], ["Al", 0.9384, 0.5021, 0.7529], ["O", 0.7785, 0.3291, 0.8313], ["O", 0.9805, 0.9472, 0.8925], ["La", 0.7802, 0.8464, 0.747], ["O", 0.3415, 0.1671, 0.9623], ["La", 0.9924, 0.3971, 0.936], ["La", 0.5909, 0.6669, 0.9225], ["Al", 0.2283, 0.8277, 0.8864], ["O", 0.3496, 0.6402, 0.6124], ["O", 0.5492, 0.4774, 0.6883], ["N", 0.4025, 0.1974, 0.6189], ["N", 0.8376, 0.1897, 0.6154], ["Al", 0.7497, 0.9597, 0.6925], ["O", 0.0482, 0.3967, 0.6621], ["Al", 0.351, 0.3219, 0.9484], ["La", 0.701, 0.1758, 0.7969], ["La", 0.2747, 0.557, 0.8805], ["O", 0.52, 0.6379, 0.8746], ["O", 0.7383, 0.9301, 0.9149], ["O", 0.1848, 0.8611, 0.6133], ["La", 0.9525, 0.2816, 0.8525], ["La", 0.0472, 0.7527, 0.7086], ["Al", 0.001, 0.3461, 0.6268], ["O", 0.8952, 0.5003, 0.7166], ["Al", 0.093, 0.8337, 0.7661], ["O", 0.2757, 0.9612, 0.9128], ["O", 0.0614, 0.4497, 0.751], ["Al", 0.7659, 0.5397, 0.7804], ["N", 0.9977, 0.2164, 0.9093], ["O", 0.6699, 0.868, 0.6143], ["O", 0.6599, 0.8291, 0.9634], ["Al", 0.6764, 0.6868, 0.7989], ["N", 0.437, 0.8482, 0.648], ["La", 0.8926, 0.296, 0.6982], ["O", 0.0312, 0.7971, 0.6616], ["O", 0.2982, 0.659, 0.7907], ["Al", 0.4502, 0.4415, 0.7618], ["Al", 0.6744, 0.3632, 0.8976], ["O", 0.2458, 0.747, 0.6913], ["O", 0.8557, 0.3939, 0.8941], ["Al", 0.8859, 0.0382, 0.8948], ["La", 0.998, 0.8077, 0.9325], ["O", 0.605, 0.3755, 0.8656], ["La", 0.3056, 0.7635, 0.9429], ["N", 0.5155, 0.4711, 0.9594], ["N", 0.15, 0.5534, 0.9698], ["N", 0.1454, 0.8743, 0.8588], ["La", 0.4558, 0.4369, 0.8383], ["N", 0.1076, 0.6639, 0.9081], ["O", 0.8184, 0.0343, 0.8621], ["N", 0.9755, 0.0127, 0.956], ["O", 0.1879, 0.3109, 0.9602], ["N", 0.8231, 0.8693, 0.7955], ["La", 0.2231, 0.1065, 0.8732], ["La", 0.1809, 0.6996, 0.6411], ["La", 0.3035, 0.658, 0.7402], ["La", 0.8232, 0.7568, 0.6444], ["O", 0.8599, 0.0792, 0.7179], ["O", 0.5842, 0.9518, 0.6955], ["La", 0.1944, 0.1788, 0.7312], ["Al", 0.6467, 0.17, 0.9487], ["O", 0.2648, 0.2323, 0.9176], ["La", 0.1826, 0.0494, 0.6431], ["O", 0.4297, 0.2851, 0.7449]]}, "definitions": "The barrier for holes is the channel's valence edge less the insulator's, and that for electrons is the insulator's conduction edge less the channel's. By our own rule, the glass's valence edge passes over one filled level for every 20 anions, which in oxides usually puts it 0.2 to 0.7 eV under the highest, and with nitrogen can put it further. Its conduction edge passes over up to as many empty levels that are spread over fewer than ten atoms.", "run_times": ["r²SCAN and HSE06 on the channel's crystal (4 atoms): 11 s on 16 vCPUs (Intel Xeon).", "melt, quench and vibrations of the glass with PET-MAD, 6 runs (106 atoms): 1,598 to 2,016 s each on 4 vCPUs (AMD EPYC).", "r²SCAN relaxation of the glass in the DFT code, 6 runs (106 atoms): 234 to 486 s each on 16 vCPUs (AMD EPYC).", "levels of the glass in the DFT code, once with HSE06 and twice with dielectric-dependent PBE0, 6 runs (106 atoms): 245 to 659 s each on 16 vCPUs (AMD EPYC, Intel Xeon).", "melt and quench of the insulator on the channel with PET-MAD, 10 runs (291 atoms): 1,149 to 1,602 s each on 16 vCPUs (AMD EPYC).", "r²SCAN relaxation of the stack in the DFT code, 10 runs (381 atoms): 429 to 1,952 s each on 16 vCPUs (AMD EPYC, Intel Xeon)."]}